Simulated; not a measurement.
{"formula": "La2CuGa4Al3", "space_group": "P-4m2", "property": "plasma frequency and Fermi velocity", "method": {"name": "r²SCAN", "program": "The DFT code and BoltzTraP2 26.3.1", "known_error": "In our tests on 28 metals, its plasma frequencies missed the measured ones by 13% in the median and were mostly too high, most of all in the magnets Fe and FeSn, at 1.7 and 2.6 times the measured."}, "notes": ["BoltzTraP2 interpolated the bands from 12298 irreducible k-points. The sums over the Fermi surface are at 300 K, without spin–orbit coupling. The plasma frequency is Drude's, unscreened. All electrons are taken to have one mean free path λ, which isn't calculated. Correlations that make electrons heavier are left out."], "values": {"plasma_frequency_eV": 3.25, "rms_fermi_velocity_1e5_m_per_s": 5.92, "resistivity_times_mean_free_path_1e-16_ohm_m2": 30.4, "lowest_plasma_frequency_eV": 2.19, "highest_plasma_frequency_eV": 3.67, "resistivity_times_mean_free_path_along_best_axis_1e-16_ohm_m2": 25.1, "resistivity_times_mean_free_path_along_worst_axis_1e-16_ohm_m2": 53.3}, "structure": {"cell": {"a": 4.338, "c": 10.575}, "sites": [["La", "2g", 0, 0.5, 0.2473], ["Cu", "1a", 0, 0, 0], ["Ga", "1c", 0.5, 0.5, 0.5], ["Ga", "1d", 0, 0, 0.5], ["Ga", "2g", 0, 0.5, 0.8715], ["Al", "1b", 0.5, 0.5, 0], ["Al", "2g", 0, 0.5, 0.6345]], "relaxed_in": "r²SCAN", "starting_structure": "a calculated one from the Alexandria database"}, "ground_state": {"method": "r²SCAN", "program": "dft", "energy_above_hull_meV_per_atom": 57, "magnetic_order": "none"}, "notes_on_the_results": {"notes": ["The plasma frequency is 3.67 eV in the ab plane and 2.19 along c, with a root mean square of 3.25. On their own k-mesh, these sums have 0.23 states per eV and atom at the Fermi level.", "The resistivity times λ is 25.1 × 10⁻¹⁶ Ω m² in the ab plane and 53.3 along c, with a harmonic mean of 30.4."]}, "run_times": {"this_property": ["r²SCAN single point with band energies (10 atoms, 256 k-points, bands at 50 k-points): 23 s on 4 vCPUs (AMD EPYC).", "r²SCAN single point with band energies, 19 runs (10 atoms, 256 k-points): from 12 s (bands at 115 k-points) to 74 s (bands at 2,050 k-points) on 16 vCPUs (AMD EPYC), summing to 14 min.", "BoltzTraP2, band interpolation and Boltzmann transport, 5 runs (10 atoms, 5 bands): from 3 s (50 irreducible k-points) to 19 s (1,650 irreducible k-points) on 4 vCPUs (Intel Xeon), summing to 36 s.", "BoltzTraP2, band interpolation and Boltzmann transport, 2 runs (10 atoms, 5 bands): 2.7 min (4,464 irreducible k-points) and 16 min (12,298 irreducible k-points) on 32 vCPUs (AMD EPYC).", "Together these used 14 vCPU-hours."]}}